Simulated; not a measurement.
{"material": "amorphous Ga₀.₉Al₀.₁O₁.₅ on Si", "family": "amorphous insulators on silicon, germanium and other cubic channels", "design": {"channel": "Si", "host": "Ga", "guest": "Al", "share": 0.1, "nitrogen": 0}, "what": "band alignment of amorphous Ga₀.₉Al₀.₁O₁.₅ and Si(001), as the mean of 10 stacks", "method": "A stack is periodic, with two abrupt interfaces on Si(001), and has no native oxide, interlayer, hydrogen or fixed charge. The insulator has just enough extra anions to take the electrons of the faces' cut bonds. The insulator was melted and quenched between the faces by the learned potential PET-MAD, with every mass set to 25 u, under restraints that keep the channel whole, its back bonds free of anions, the anions apart and the film unpolarised. Then r²SCAN relaxed it for up to about eight steps at one k-point, with the channel's inner planes held, and lined up the two sides by the potentials at their atoms. The insulator's edges are medians over 6 cells of the glass alone, which PET-MAD quenched and r²SCAN relaxed. They are from PBE0 with 1/ε∞ of exact exchange, in one snapshot of PET-MAD's zero-point and 300 K vibrations. The channel's edges are HSE06's at r²SCAN's lattice, with the valence edge raised as spin–orbit coupling raises r²SCAN's. The code is our DFT code, but for the channel's lattice and spin–orbit shift and the glass's ε∞, which are VASP's. The optical permittivity is from r²SCAN in VASP.", "check_against_measurements": {"summary": "This method failed its check, against internal photoemission from one group on 12 channels and photoemission from seven groups on silicon. Between channels, a change in the insulator's conduction edge over the channel's valence edge was 0.68 eV off (root mean square), where 0.5 was allowed and predicting no change gives 0.70. A change of insulator was 0.69 eV off for electrons, against 0.64, and 0.87 for holes, against 0.92. Without silica, both were about twice as far off as predicting no change. Against internal photoemission, the conduction edges of insulators other than silica lay 0.5 eV too low on silicon, on average, and 0.5 eV too high on germanium. Barriers for holes were 0.7 eV too high on average, and Al₂O₃'s and HfO₂'s on silicon 0.9 to 2.3 eV too high. Nine of the alloy channels weren't compared, SiGe among them. The channel's gap, which the barrier for electrons subtracts, is unchecked, as are the density, the permittivity and the bonds.", "properties": {}}, "caveats": ["The potential feels no long-range field, and it sets where the ions near the interface end up, and so the interface's dipole. Melting eight pairs again in r²SCAN moved their mean barriers by up to 0.7 eV, and the standard errors leave that out.", "A stack has a gap if r²SCAN gives it over 0.3 eV at its one k-point. The others are averaged in, and the mean is unsound if they are the majority.", "By our own rule, a cell is partly crystallised if its cations' strongest Bragg peak is over half a perfect crystal's. Glassy ones have 0.15 to 0.4 of it, and some lie between.", "The hybrid's gaps of these glasses can miss those of real films by about 2 eV either way. Silica's is 9.9 eV against a measured 8.9 (Afanas'ev and Stesmans, 2000)."], "percent_of_stacks_with_a_gap": 0.0, "channel_gap_ev": 1.117, "values": {"electron_barrier_ev": null, "hole_barrier_ev": null, "insulator_gap_ev": 4.931, "density_g_cm3": 4.741, "optical_permittivity": 3.278}, "standard_errors_of_sampling": {"electron_barrier_ev": 0.069, "hole_barrier_ev": 0.05, "insulator_gap_ev": 0.089, "density_g_cm3": 0.119, "optical_permittivity": 0.068}, "standard_deviation_between_stacks_ev": 0.117, "with_the_glass_edges_from": {"r2scan": {"electron_barrier_ev": null, "hole_barrier_ev": null}, "hse06": {"electron_barrier_ev": null, "hole_barrier_ev": null}, "dielectric_dependent_pbe0_at_rest": {"electron_barrier_ev": null, "hole_barrier_ev": null}}, "partly_crystallised_but_counted_with_the_rest": {"stacks": "0 of 10", "cells_of_the_glass": "0 of 6"}, "definitions": "The barrier for holes is the channel's valence edge less the insulator's, and that for electrons is the insulator's conduction edge less the channel's. By our own rule, the glass's valence edge passes over one filled level for every 20 anions, which in oxides usually puts it 0.2 to 0.7 eV under the highest, and with nitrogen can put it further. Its conduction edge passes over up to as many empty levels that are spread over fewer than ten atoms.", "notes_on_the_results": {"why_null": "Most of this design's stacks have no gap, so charge can cross their interfaces and pin the line-up. The mean barriers are left null, as are those of each stack with no gap."}, "run_times": ["r²SCAN and HSE06 on the channel's crystal in our DFT code (8 atoms): 26 s on 16 vCPUs (Intel Xeon).", "melt, quench and vibrations of the glass with PET-MAD, 6 runs (125 atoms): 2,692 to 2,818 s each on 4 vCPUs (AMD EPYC).", "r²SCAN relaxation of the glass in our DFT code, 6 runs (125 atoms): 127 to 565 s each on 16 vCPUs (AMD EPYC, Intel Xeon).", "levels of the glass in our DFT code, once with HSE06 and twice with dielectric-dependent PBE0, 6 runs (125 atoms): 370 to 1,237 s each on 16 vCPUs (AMD EPYC, Intel Xeon).", "melt and quench of the insulator on the channel with PET-MAD, 10 runs (239 atoms): 941 to 1,585 s each on 16 vCPUs (AMD EPYC).", "r²SCAN relaxation of the stack in our DFT code, 10 runs (239 atoms): 124 to 286 s each on 16 vCPUs (AMD EPYC, Intel Xeon)."]}